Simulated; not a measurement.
{"formula": "Sc2Au17", "space_group": "R-3m", "property": "electric field gradients and quadrupole couplings", "method": {"name": "r²SCAN", "program": "dft", "known_error": "These runs use the DFT code's usual PAW data, as the ground state did."}, "notes": ["The gradients are for atoms at rest. Vzz is the tensor's principal value of largest size. A coupling is the size of eQVzz/h, for the isotope's tabulated quadrupole moment Q (Stone, IAEA, INDC(NDS)-0833, 2021). A site's number counts its element's sites in the structure's order.", "Spin–orbit coupling is left out, which can move the gradients at and beside Au. In our tests it moved some heavy elements' by next to nothing, and Bi's in Bi₂Se₃ by over half.", "The gradients are those of the magnetic state, whose order, uneven filling of the orbitals or slight distortion can give a site a gradient or an asymmetry that the structure's symmetry forbids. Where it makes a site's atoms differ, the largest is given. An NQR line leaves out the hyperfine field of that order, which would split it."], "caution": "Some of these results are doubtful; see the notes after them.", "structure": {"cell": {"a": 9.491, "c": 14.165}, "sites": [["Sc", "6c", 0, 0, 0.387], ["Au", "6c", 0, 0, 0.1019], ["Au", "9d", 0.5, 0, 0.5], ["Au", "18f", 0.344, 0, 0], ["Au", "18h", 0.1642, 0.8358, 0.505]], "relaxed_in": "r²SCAN", "starting_structure": "a guess, made by putting other elements into a known structure and scaling its cell"}, "values": {"sites": {"Sc": {"Vzz_1e21_V_per_m2": 1.28, "asymmetry": 0.0, "isotope": "45Sc", "quadrupole_coupling_size_MHz": 6.8, "highest_NQR_line_MHz": 1.46}, "Au1": {"Vzz_1e21_V_per_m2": 7.8, "asymmetry": 0.0, "Vzz_axis": "along c (towards a neighbouring Au)", "isotope": "197Au", "quadrupole_coupling_size_MHz": 103, "highest_NQR_line_MHz": 51.6}, "Au2": {"Vzz_1e21_V_per_m2": -15.8, "asymmetry": 0.63, "Vzz_axis": "at right angles to c", "isotope": "197Au", "quadrupole_coupling_size_MHz": 209, "highest_NQR_line_MHz": 111}, "Au3": {"Vzz_1e21_V_per_m2": -21.2, "asymmetry": 0.56, "Vzz_axis": "at 30° to its shortest bond (to Au)", "isotope": "197Au", "quadrupole_coupling_size_MHz": 281, "highest_NQR_line_MHz": 148}, "Au4": {"Vzz_1e21_V_per_m2": -19.3, "asymmetry": 0.47, "Vzz_axis": "at right angles to c", "isotope": "197Au", "quadrupole_coupling_size_MHz": 256, "highest_NQR_line_MHz": 132}}}, "ground_state": {"method": "r²SCAN", "program": "dft", "energy_above_hull_meV_per_atom": 195, "magnetic_order": "ferromagnetic", "kind_of_order_is_decided_in_this_method": false}, "notes_on_the_results": {"notes": ["By Löwdin's projections in the DFT code, Au2's d orbitals hold 9.76 electrons, and dxy + dx²−y² − (dxz + dyz)/2 − dz² is +0.04, with z along the axis of Vzz; Au3's d orbitals hold 9.77 electrons, and dxy + dx²−y² − (dxz + dyz)/2 − dz² is +0.03, with z along the axis of Vzz; Au4's d orbitals hold 9.71 electrons, and dxy + dx²−y² − (dxz + dyz)/2 − dz² is +0.02, with z along the axis of Vzz. These counts move charge from anions to cations, so they compare only between sites with like neighbours, and to about 0.03 electron. A positive imbalance makes Vzz more positive, but uneven p orbitals, which aren't counted, often outweigh it.", "The gradient at Au1, Au2, Au3 and Au4 is less sure than the known error says. Those of linear gold(I) were 11 to 38% too small, and those of square-planar gold(III) up to 1.9 mm/s off, most of all where the measured one is near zero.", "At Sc, a coarser mesh of k-points may change the gradient by up to a quarter, or by 0.04 × 10²¹ V/m² where it is small.", "The remaining notes are on the crystal's structure and ground state.", "The crystal's relaxation moved far from the starting structure.", "The magnetic order is undecided, since the lowest states are too close to rank with confidence. DFT often gives a metal weak moments that the real one lacks, so this one's may not be real."]}, "run_times": {"this_property": ["r²SCAN single point with electric field gradients (38 atoms, 196 k-points, spin-polarised): 4.7 min on 16 vCPUs (Intel Xeon).", "r²SCAN single point with electric field gradients on a coarser k-mesh as a check, 3 runs (38 atoms, 108 k-points, spin-polarised): 94 s to 3.1 min each on 16 vCPUs (Intel Xeon), summing to 6.8 min.", "r²SCAN search for the lowest filling of the orbitals with electric field gradients on a coarser k-mesh as a check (38 atoms, 108 k-points, spin-polarised): 6.2 min on 16 vCPUs (Intel Xeon).", "r²SCAN single point (38 atoms, 162 k-points, spin-polarised): 6.8 min on 16 vCPUs (Intel Xeon).", "Together these used 6.5 vCPU-hours."]}}